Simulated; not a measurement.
{"formula": "Mg5Se4S", "space_group": "Immm", "property": "point defect", "of": {"defect": "interstitial S"}, "method": {"name": "HSE06 supercell at one k-point, with the atoms held where r²SCAN left them after a search in PBEsol, and corrected for its size", "program": "VASP 6.6.1, with our DFT code for the band gap and the permittivities, and pydefect 0.10.1 for the correction"}, "notes": ["Charges from +2 to −2 were calculated, in a supercell of 60 atoms whose images lie 11.5 Å apart. There, at one mean-value k-point, away from Γ, VASP relaxed 16 defect structures with PBEsol, and then, with r²SCAN, the best at each charge that the defect held. A relaxation stops, often at its first step in the second functional, once it is predicted to gain under 4 meV more in the first or 8 meV in the second, and that gain is counted. One that runs out of steps may have up to 50 meV left. The size correction (after Kumagai and Oba) uses a static permittivity of 16.7 to 18.6 by axis.", "Each charge's spin was chosen at a k-point that splits degenerate levels, and in PBEsol unless another came close there, so a higher one may be the true one. Only its likeliest places were calculated, so a lower one may have been missed. Only the nearest neighbours are listed, so longer bonds may be left out.", "The remaining notes are on the crystal's structure and ground state.", "The gap in r²SCAN is typically 20 to 30% too narrow, by our tests."], "caution": "Some of these results are doubtful; see the notes after them.", "values": {"host_band_gap_eV": 2.69, "stable_charges": [1, 0], "transition_levels": [{"charges": "+1/0", "above_valence_band_eV": 0.01, "below_conduction_band_eV": 2.68}]}, "structure": {"cell": {"a": 3.83, "b": 5.422, "c": 19.167}, "sites": [["Mg", "2a", 0, 0, 0], ["Mg", "4i", 0, 0, 0.2016], ["Mg", "4i", 0, 0, 0.4055], ["Se", "4j", 0.5, 0, 0.0991], ["Se", "4j", 0.5, 0, 0.302], ["S", "2d", 0.5, 0, 0.5]], "relaxed_in": "r²SCAN", "starting_structure": "a calculated one from the Alexandria database"}, "ground_state": {"method": "r²SCAN", "program": "our DFT code", "energy_above_hull_meV_per_atom": 17, "magnetic_order": "none"}, "notes_on_the_results": {"notes": ["VASP then ran HSE06 on three of the defect's structures and on the perfect cell, with the atoms held. Those are the states that were stable in r²SCAN or might become so, and the hybrid hasn't tested any other charge. The valence-band top is the perfect cell's highest level, moved by r²SCAN's step from its k-point to the true top, and the gap of 2.7 eV is HSE06's by our DFT code.", "As the Fermi level rises through the gap, the defect's charge goes from +1 to 0. (+1/0) lies 0.01 eV above the valence-band top and 2.68 eV below the conduction-band bottom. No negative state was found to be stable in the gap.", "Counting from the valence-band top, the study from r²SCAN's energies, in the same gap, has (+1/0) at 0.20 eV.", "At a charge of 0, it has 1 S at 2.00 Å and 1 Mg at 2.43 Å, and one S atom has moved 1.0 Å away from it. At a charge of +1, with one unpaired electron and 85% of the atoms' spin on two S and four Se, it has 1 S at 1.98 Å, and one S atom has moved 1.0 Å away from it.", "The level (+1/0) lies so near the valence-band top that the charge +1 may not be stable. HSE06 often makes so wide a gap too narrow, by a few tenths of an eV or, in the widest, by over 2 eV, so levels may lie further from one edge or both than is given, and one just inside the true gap may be missed."], "on_the_method": {"known_error": "This sort of defect wasn't checked systematically, but donors' levels deeper than 0.1 eV were 0.3 eV from measured ones on average, and anion vacancies' 0.5 eV."}}, "run_times": {"this_property": ["Our DFT code, r²SCAN single point (10 atoms, 48 k-points): 8 s on 4 vCPUs (AMD EPYC).", "Our DFT code, HSE06 single point with band energies (10 atoms, 64 k-points, bands at 1 k-point): 61 s on 16 vCPUs (AMD EPYC).", "Our DFT code, r²SCAN single point with band energies (10 atoms, 144 k-points, bands at 4 k-points): 11 s on 4 vCPUs (AMD EPYC).", "Our DFT code, r²SCAN DFPT Γ-point phonons, permittivity and Born charges with their ground state (10 atoms, 80 k-points, further k-points of its own for the field's response): 34 s on 16 vCPUs (AMD EPYC).", "pydefect, finite-size charge corrections, 17 runs: 2 to 3 s each on 4 vCPUs, summing to 36 s.", "Its runs, timed or not, include those on the perfect crystal, and the semilocal search for the defect's structures."]}}